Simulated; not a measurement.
{"formula": "ScFe8Al3", "space_group": "P3m1", "property": "electric field gradients and quadrupole couplings", "method": {"name": "r²SCAN", "program": "dft", "known_error": "In our tests on 74 crystals, none a known magnet or with a U, 83 quadrupole couplings lay typically 10% from the measured ones, but small ones can be far off, and in four salts with nearly degenerate d orbitals Fe's Mössbauer splittings were mostly 1.6 to 3 times too large."}, "notes": ["The gradients are for atoms at rest. Vzz is the tensor's principal value of largest size. A coupling is the size of eQVzz/h, for the isotope's tabulated quadrupole moment Q (Stone, IAEA, INDC(NDS)-0833, 2021). A site's number counts its element's sites in the structure's order.", "The gradients are those of the magnetic state, whose order, uneven filling of the orbitals or slight distortion can give a site a gradient or an asymmetry that the structure's symmetry forbids. Where it makes a site's atoms differ, the largest is given. An NQR line leaves out the hyperfine field of that order, which would split it.", "The remaining notes are on the crystal's structure and ground state.", "r²SCAN puts the magnetic metals Cr, Fe and Co too low in energy beside many of their compounds, so one that has been made can seem unstable, most of all where that element is among its competing phases.", "r²SCAN can give a metal moments that are too large, or that the real one lacks, and can choose the wrong order."], "caution": "Some of these results are doubtful; see the notes after them.", "structure": {"cell": {"a": 4.862, "c": 7.76}, "sites": [["Sc", "1a", 0, 0, 0], ["Fe", "1b", "1/3", "2/3", 0.0637], ["Fe", "1b", "1/3", "2/3", 0.5624], ["Fe", "3d", 0.1642, 0.8358, 0.3213], ["Fe", "3d", 0.5049, 0.4951, 0.8096], ["Al", "1a", 0, 0, 0.6226], ["Al", "1c", "2/3", "1/3", 0.1353], ["Al", "1c", "2/3", "1/3", 0.4999]], "relaxed_in": "r²SCAN", "starting_structure": "a calculated one from the Alexandria database"}, "values": {"sites": {"Sc": {"Vzz_1e21_V_per_m2": -0.45, "asymmetry": 0.0, "isotope": "45Sc", "quadrupole_coupling_size_MHz": 2.38, "highest_NQR_line_MHz": 0.51}, "Fe1": {"Vzz_1e21_V_per_m2": -7.52, "asymmetry": 0.0}, "Fe2": {"Vzz_1e21_V_per_m2": -5.73, "asymmetry": 0.0}, "Fe3": {"Vzz_1e21_V_per_m2": -7.98, "asymmetry": 0.19}, "Fe4": {"Vzz_1e21_V_per_m2": -7.36, "asymmetry": 0.5}, "Al1": {"Vzz_1e21_V_per_m2": -1.03, "asymmetry": 0.0, "Vzz_axis": "along c (towards a neighbouring Sc)", "isotope": "27Al", "quadrupole_coupling_size_MHz": 3.65, "highest_NQR_line_MHz": 1.1}, "Al2": {"Vzz_1e21_V_per_m2": 0.17, "asymmetry": 0.0, "Vzz_axis": "along c (towards a neighbouring Al)", "isotope": "27Al", "quadrupole_coupling_size_MHz": 0.611, "highest_NQR_line_MHz": 0.183}, "Al3": {"Vzz_1e21_V_per_m2": -0.55, "asymmetry": 0.0, "Vzz_axis": "along c (towards a neighbouring Al)", "isotope": "27Al", "quadrupole_coupling_size_MHz": 1.96, "highest_NQR_line_MHz": 0.587}}}, "ground_state": {"method": "r²SCAN", "program": "dft", "energy_above_hull_meV_per_atom": 134, "magnetic_order": "antiferromagnetic", "kind_of_order_is_decided_in_this_method": false}, "notes_on_the_results": {"notes": ["By Löwdin's projections, Al1's p orbital along the axis of Vzz holds 0.95 electrons, and the two across it 0.87 each on average; Al2's p orbital along the axis of Vzz holds 0.87 electrons, and the two across it 0.91 each on average; Al3's p orbital along the axis of Vzz holds 0.87 electrons, and the two across it 0.85 each on average. These counts move charge from anions to cations, so they compare only between sites with like neighbours, and to about 0.03 electron. In our tests an imbalance of under 0.2 electron followed the gradient poorly.", "At Sc, Fe1, Fe2, Fe3 and Fe4, a coarser mesh of k-points may change the gradient by up to a quarter, or by 0.04 × 10²¹ V/m² where it is small.", "The remaining notes are on the crystal's structure and ground state.", "The magnetic order is undecided, since the lowest states are too close to rank with confidence."]}, "run_times": {"this_property": ["r²SCAN single point with electric field gradients, 2 runs (24 atoms, spin-polarised): 52 s (400 k-points) and 1.7 min (676 k-points) on 16 vCPUs.", "r²SCAN single point (24 atoms, 400 k-points, spin-polarised): 56 s on 16 vCPUs (AMD EPYC).", "Together these used 56 vCPU-minutes."]}}